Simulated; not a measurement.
{"formula": "SrH4P2O6", "space_group": "P-1", "property": "Seebeck coefficient against doping and temperature", "of": {"carriers": "holes"}, "method": {"name": "Boltzmann equation at a constant relaxation time, on r²SCAN's bands with spin–orbit coupling and without rVV10", "program": "The DFT code and BoltzTraP2 26.3.1", "known_error": "In our only tests with gaps over 1 eV in r²SCAN, on three oxides and TiCoSb, whose gaps reach 2.2 eV, it fell short of all 14 measured coefficients, typically by a third."}, "notes": ["BoltzTraP2 interpolated the bands from 287 k-points that symmetry leaves distinct, and misses further points near the edges by about 1 meV.", "Each mass is that of one parabolic band with as many holes and the same conductivity or Seebeck coefficient.", "The values without an axis are for grains of all orientations side by side. In so low a symmetry the axes are the conductivity's principal ones, which are found anew at each doping and temperature.", "While one sign of carrier conducts, the coefficient depends on how the relaxation time changes with energy, and not on its length. The second set of values has scattering in proportion to the density of states, which in doped crystals missed measurements by more, nearly always falling short, and sometimes had the wrong sign.", "Doping only moves the Fermi level in the static crystal's bands, which is crude at 10²¹ per cm³. Phonon drag and polarons are left out, and whether the crystal can be so doped or so heated isn't calculated.", "The remaining notes are on the crystal's structure and ground state.", "The gap in r²SCAN+rVV10 is typically 20 to 30% too narrow, by our tests."], "caution": "Some of these results are doubtful; see the notes after them.", "structure": {"cell": {"a": 5.801, "b": 7.171, "c": 7.777, "alpha": 96.42, "beta": 104.84, "gamma": 107.02}, "sites": [["Sr", "2i", 0.1649, 0.2872, 0.4588], ["H", "2i", 0.0895, 0.7305, 0.0809], ["H", "2i", 0.2668, 0.0328, 0.942], ["H", "2i", 0.3481, 0.6045, 0.9469], ["H", "2i", 0.4397, 0.0503, 0.7099], ["P", "2i", 0.1735, 0.7623, 0.2708], ["P", "2i", 0.4511, 0.7259, 0.8377], ["O", "2i", 0.0736, 0.5717, 0.3326], ["O", "2i", 0.0978, 0.928, 0.3506], ["O", "2i", 0.275, 0.1395, 0.0386], ["O", "2i", 0.2891, 0.8567, 0.7847], ["O", "2i", 0.4734, 0.82, 0.3193], ["O", "2i", 0.4862, 0.6018, 0.6842]], "relaxed_in": "r²SCAN+rVV10", "starting_structure": "a measured one from the Crystallography Open Database"}, "values": {"net_doping_per_cm3": [1e+18, 1e+19, 1e+20, 1e+21], "seebeck_coefficient_microvolt_per_K": {"300 K": [770, 572, 374, 178], "600 K": [823, 625, 426, 227], "900 K": [852, 654, 456, 257]}, "seebeck_coefficient_with_scattering_by_density_of_states_microvolt_per_K": {"300 K": [745, 546, 349, 161], "600 K": [810, 611, 413, 215], "900 K": [841, 642, 444, 245]}, "seebeck_coefficient_by_axis_microvolt_per_K": {"best conducting": {"300 K": [762, 564, 365, 170], "600 K": [814, 615, 417, 218], "900 K": [840, 642, 443, 243]}, "second": {"300 K": [767, 569, 370, 172], "600 K": [824, 626, 427, 231], "900 K": [861, 663, 464, 267]}, "third": {"300 K": [815, 616, 418, 218], "600 K": [852, 654, 455, 254], "900 K": [876, 678, 480, 280]}}, "conductivity_over_relaxation_time_1e18_per_ohm_m_s": {"300 K": [0.0037, 0.037, 0.37, 3.4], "600 K": [0.0026, 0.026, 0.26, 2.4], "900 K": [0.002, 0.02, 0.2, 1.9]}, "conductivity_over_relaxation_time_by_axis_1e18_per_ohm_m_s": {"best conducting": {"300 K": [0.007, 0.07, 0.69, 6.2], "600 K": [0.0046, 0.046, 0.45, 4.2], "900 K": [0.0033, 0.033, 0.33, 3.1]}, "second": {"300 K": [0.0027, 0.027, 0.27, 2.4], "600 K": [0.0018, 0.018, 0.18, 1.7], "900 K": [0.0014, 0.014, 0.14, 1.4]}, "third": {"300 K": [0.0015, 0.015, 0.15, 1.5], "600 K": [0.0014, 0.014, 0.14, 1.4], "900 K": [0.0012, 0.012, 0.12, 1.2]}}, "fermi_level_below_the_valence_band_top_eV": {"300 K": [-0.18, -0.12, -0.06, 0.01], "600 K": [-0.41, -0.29, -0.17, -0.04], "900 K": [-0.65, -0.47, -0.29, -0.11]}, "conductivity_mass_in_electron_masses": {"300 K": [7.6, 7.6, 7.6, 8.4], "600 K": [11, 11, 11, 12], "900 K": [14, 14, 14, 15]}, "seebeck_mass_in_electron_masses": {"300 K": [8.5, 8.5, 8.5, 7.9], "600 K": [6.4, 6.4, 6.4, 6.1], "900 K": [5.4, 5.4, 5.4, 5.2]}, "highest_power_factor_over_relaxation_time_1e10_W_per_m_K2_s": {"300 K": 11, "600 K": 13, "900 K": 12}, "doping_at_that_power_factor_per_cm3": {"300 K": 9e+20, "600 K": 1e+21, "900 K": 1e+21}, "seebeck_coefficient_at_that_power_factor_microvolt_per_K": {"300 K": 184, "600 K": 227, "900 K": 257}, "gap_of_these_bands_eV": 7.3}, "ground_state": {"method": "r²SCAN+rVV10", "program": "dft", "energy_above_hull_meV_per_atom": 5, "magnetic_order": "none"}, "notes_on_the_results": {"notes": ["The holes are so heavy that they may hop rather than move in bands, which the calculation assumes.", "The bands have a gap of 7.30 eV, against a gap of 7.30 eV without spin–orbit coupling.", "Within 0.3 eV of their top, the valence bands have maxima at the zone-boundary point k = (0, 0, 0.5) (one valley), at the zone-boundary point k = (0, 0.5, 0) (one valley, 0.18 eV lower) and at a point near k = (0.19, −0.52, 0.31) (2 valleys, 0.23 eV lower). Here k is in the reciprocal axes of the conventional cell. Valleys with a barrier of under 15 meV between them count as one.", "The highest power factor is sought among the dopings of 10¹⁷ to 10²¹ per cm³ that give the coefficient the carriers' own sign, and leave the Fermi level within 0.5 eV of the gap. At 600 and 900 K it is still rising at one of those limits."]}, "run_times": {"this_property": ["r²SCAN single point (26 atoms, 36 k-points): 18 s on 4 vCPUs (AMD EPYC).", "r²SCAN single point (26 atoms, 144 k-points): 14 s on 16 vCPUs (AMD EPYC).", "r²SCAN single point with band energies, 3 runs (26 atoms, 36 k-points): from 12 s (bands at 60 k-points) to 15 s (bands at 155 k-points) on 16 vCPUs (AMD EPYC), summing to 40 s.", "r²SCAN+SOC single point with band energies, 2 runs (26 atoms, 36 k-points): 49 s (bands at 76 k-points) and 2.5 min (bands at 251 k-points) on 16 vCPUs (Intel Xeon).", "BoltzTraP2, band interpolation and Boltzmann transport (26 atoms, 19 bands, 287 irreducible k-points): 6 s on 4 vCPUs (AMD EPYC).", "BoltzTraP2, band interpolation and search for valleys (26 atoms, 19 bands, 287 irreducible k-points): 2 s on 4 vCPUs (AMD EPYC).", "Together these used 69 vCPU-minutes."]}}